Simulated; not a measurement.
{"material": "amorphous Al₀.₅Sc₀.₅O₁.₂₉N₀.₁₄ on GaN", "family": "amorphous insulators on GaN and silicon carbide", "design": {"channel": "GaN", "host": "Sc", "guest": "Al", "share": 0.5, "nitrogen": 0.1}, "what": "one periodic stack of amorphous Al₀.₅Sc₀.₅O₁.₂₉N₀.₁₄ and GaN(0001), with two interfaces", "formula": "Al25Ga120Sc25H18N128O72", "method": "Quenched from the melt with the learned potential PET-MAD, and partly relaxed in r²SCAN with the channel's inner planes held. The barriers use this stack's line-up, HSE06 edges for the channel, and dielectric-dependent PBE0 edges for the vibrating glass. The channel is two mirrored halves, whose backs are capped with hydrogen and face each other across a gap.", "check_against_measurements": {"summary": "Barriers for holes were compared with 18 photoemission values from three groups, mostly of simple oxides on GaN. A change of insulator within one group's values was 0.63 eV off, against 1.03 eV for predicting no change, but among the metal oxides alone it was hardly better than predicting no change. Barriers for electrons failed the same check (1.6 eV off, no better than no change), and oxynitrides, the interface's own dipole and the other properties are unchecked.", "properties": {"barrier for holes": {"bar": "missed, with an error in a change of 0.63 eV, where 0.5 was allowed and predicting no change gives 1.03", "least_change_taken_as_resolved": "0.65 eV"}}, "failed": {"barrier for electrons": "an error in a change of 1.63 eV, against a bar of 0.50 and 1.60 for predicting no change"}}, "known_limit": "Against 12 measured cases on GaN and SiC, ten of this method's conduction edges were within about 0.8 eV, as often high as low. MgO's was about 3 eV too low, and that of an oxide of Al and Ti 1.5 eV too high. So a change in the barrier for electrons between insulators was no better than predicting none.", "caveats": ["By our own rule, a cell is partly crystallised if its cations' strongest Bragg peak is over half a perfect crystal's. Glassy ones have 0.15 to 0.4 of it, and some lie between.", "The hybrid's gaps of these glasses can miss those of real films by about 2 eV either way. Silica's is 9.9 eV against a measured 8.9 (Afanas'ev and Stesmans, 2000), and MgO's barriers on GaN are 2.3 eV for holes and 0.1 for electrons, against a measured 1.2 and 2.8 (Supardan and colleagues, 2019)."], "against_photoemission": "This very pair wasn't compared. In the check's Al₂O₃ on GaN, the insulator's conduction edge over the channel's valence edge is 0.13 eV above the median of 3 series of measurements (whose values span 0.8 eV), and the barrier for holes is within 0.1 eV of the median of 2 series of measurements (whose values span 0.8 eV). In the check's Al₀.₆₄Ti₀.₃₆O₁.₆₈ on GaN, the insulator's conduction edge over the channel's valence edge is 1.55 eV above one group's measured value, and the barrier for holes is 0.66 eV above one group's measured value. Nitrogen moves the valence edge, and this design may miss by another amount.", "quench_ps": 13.8, "partly_crystallised": false, "strongest_bragg_peak_of_the_cations": 0.229, "barriers_ev": {"electrons": 1.449, "holes": 1.15}, "r2scan_gap_at_one_k_point_ev": 2.117, "largest_force_left_ev_angstrom": 0.063, "structure_from_learned_potential": {"lattice_angstrom": [[9.567, 5.524, 0.0], [-9.567, 5.524, 0.0], [0.0, 0.0, 46.088]], "sites_fractional": [["Ga", 0.0012, 0.4996, 0.6083], ["Ga", 0.169, 0.8334, 0.6097], ["Ga", 0.0028, 0.9982, 0.6095], ["Ga", 0.1657, 0.3294, 0.6087], ["Ga", 0.3354, 0.6664, 0.6072], ["Ga", 0.3342, 0.1635, 0.6111], ["Ga", 0.5026, 0.4987, 0.6084], ["Ga", 0.6666, 0.8298, 0.6075], ["Ga", 0.4998, 0.9962, 0.6075], ["Ga", 0.6709, 0.3338, 0.6086], ["Ga", 0.8337, 0.6631, 0.6116], ["Ga", 0.839, 0.1663, 0.6084], ["N", 0.1676, 0.6662, 0.595], ["N", 0.335, 0.9995, 0.5947], ["N", 0.1682, 0.1649, 0.5953], ["N", 0.3331, 0.4958, 0.595], ["N", 0.5022, 0.8322, 0.5934], ["N", 0.5017, 0.3307, 0.5954], ["N", 0.6689, 0.6644, 0.5948], ["N", 0.8356, 0.9982, 0.595], ["N", 0.67, 0.1653, 0.5955], ["N", 0.8351, 0.4995, 0.5947], ["N", 0.9996, 0.8306, 0.5956], ["N", 0.0024, 0.333, 0.5944], ["Ga", 0.1666, 0.667, 0.5526], ["Ga", 0.3331, 0.0001, 0.5527], ["Ga", 0.1671, 0.1662, 0.5529], ["Ga", 0.3333, 0.4991, 0.5525], ["Ga", 0.5005, 0.8334, 0.5517], ["Ga", 0.4998, 0.3325, 0.5529], ["Ga", 0.6675, 0.6661, 0.5526], ["Ga", 0.834, 0.9998, 0.5525], ["Ga", 0.6672, 0.1667, 0.5527], ["Ga", 0.8334, 0.5005, 0.5526], ["Ga", 0.9996, 0.8326, 0.5532], ["Ga", 0.0005, 0.3335, 0.5523], ["N", 0.0, 0.5, 0.5385], ["N", 0.1667, 0.8333, 0.5385], ["N", 0.0, 0.0, 0.5385], ["N", 0.1667, 0.3333, 0.5385], ["N", 0.3333, 0.6667, 0.5385], ["N", 0.3333, 0.1667, 0.5385], ["N", 0.5, 0.5, 0.5385], ["N", 0.6667, 0.8333, 0.5385], ["N", 0.5, 0.0, 0.5385], ["N", 0.6667, 0.3333, 0.5385], ["N", 0.8333, 0.6667, 0.5385], ["N", 0.8333, 0.1667, 0.5385], ["Ga", 0.0, 0.5, 0.4961], ["Ga", 0.1667, 0.8333, 0.4961], ["Ga", 0.0, 0.0, 0.4961], ["Ga", 0.1667, 0.3333, 0.4961], ["Ga", 0.3333, 0.6667, 0.4961], ["Ga", 0.3333, 0.1667, 0.4961], ["Ga", 0.5, 0.5, 0.4961], ["Ga", 0.6667, 0.8333, 0.4961], ["Ga", 0.5, 0.0, 0.4961], ["Ga", 0.6667, 0.3333, 0.4961], ["Ga", 0.8333, 0.6667, 0.4961], ["Ga", 0.8333, 0.1667, 0.4961], ["N", 0.1667, 0.6667, 0.4822], ["N", 0.3333, 1.0, 0.4822], ["N", 0.1667, 0.1667, 0.4822], ["N", 0.3333, 0.5, 0.4822], ["N", 0.5, 0.8333, 0.4822], ["N", 0.5, 0.3333, 0.4822], ["N", 0.6667, 0.6667, 0.4822], ["N", 0.8333, 1.0, 0.4822], ["N", 0.6667, 0.1667, 0.4822], ["N", 0.8333, 0.5, 0.4822], ["N", 0.0, 0.8333, 0.4822], ["N", 1.0, 0.3333, 0.4822], ["Ga", 0.1667, 0.6667, 0.4397], ["Ga", 0.3333, 1.0, 0.4397], ["Ga", 0.1667, 0.1667, 0.4397], ["Ga", 0.3333, 0.5, 0.4397], ["Ga", 0.5, 0.8333, 0.4397], ["Ga", 0.5, 0.3333, 0.4397], ["Ga", 0.6667, 0.6667, 0.4397], ["Ga", 0.8333, 1.0, 0.4397], ["Ga", 0.6667, 0.1667, 0.4397], ["Ga", 0.8333, 0.5, 0.4397], ["Ga", 0.0, 0.8333, 0.4397], ["Ga", 1.0, 0.3333, 0.4397], ["N", 0.0, 0.5, 0.4258], ["N", 0.1667, 0.8333, 0.4258], ["N", 0.0, 0.0, 0.4258], ["N", 0.1667, 0.3333, 0.4258], ["N", 0.3333, 0.6667, 0.4258], ["N", 0.3333, 0.1667, 0.4258], ["N", 0.5, 0.5, 0.4258], ["N", 0.6667, 0.8333, 0.4258], ["N", 0.5, 0.0, 0.4258], ["N", 0.6667, 0.3333, 0.4258], ["N", 0.8333, 0.6667, 0.4258], ["N", 0.8333, 0.1667, 0.4258], ["Ga", 0.0, 0.5, 0.3834], ["Ga", 0.1667, 0.8333, 0.3834], ["Ga", 0.0, 0.0, 0.3834], ["Ga", 0.1667, 0.3333, 0.3834], ["Ga", 0.3333, 0.6667, 0.3834], ["Ga", 0.3333, 0.1667, 0.3834], ["Ga", 0.5, 0.5, 0.3834], ["Ga", 0.6667, 0.8333, 0.3834], ["Ga", 0.5, 0.0, 0.3834], ["Ga", 0.6667, 0.3333, 0.3834], ["Ga", 0.8333, 0.6667, 0.3834], ["Ga", 0.8333, 0.1667, 0.3834], ["N", 0.1667, 0.6667, 0.3695], ["N", 0.3333, 1.0, 0.3695], ["N", 0.1667, 0.1667, 0.3695], ["N", 0.3333, 0.5, 0.3695], ["N", 0.5, 0.8333, 0.3695], ["N", 0.5, 0.3333, 0.3695], ["N", 0.6667, 0.6667, 0.3695], ["N", 0.8333, 1.0, 0.3695], ["N", 0.6667, 0.1667, 0.3695], ["N", 0.8333, 0.5, 0.3695], ["N", 0.0, 0.8333, 0.3695], ["N", 1.0, 0.3333, 0.3695], ["H", 0.3333, 1.0, 0.3474], ["H", 0.1667, 0.1667, 0.3474], ["H", 0.3333, 0.5, 0.3474], ["H", 0.5, 0.8333, 0.3474], ["H", 0.6667, 0.6667, 0.3474], ["H", 0.6667, 0.1667, 0.3474], ["H", 0.8333, 0.5, 0.3474], ["H", 0.0, 0.8333, 0.3474], ["H", 1.0, 0.3333, 0.3474], ["Ga", 0.0032, 0.5029, 0.0029], ["Ga", 0.1719, 0.8347, 0.0011], ["Ga", 0.0036, 0.9974, 0.9971], ["Ga", 0.1661, 0.3303, 0.0004], ["Ga", 0.3312, 0.6669, 0.0021], ["Ga", 0.3408, 0.174, 0.0027], ["Ga", 0.4977, 0.5005, 0.0021], ["Ga", 0.6676, 0.832, 0.9948], ["Ga", 0.5027, 0.0026, 0.9973], ["Ga", 0.6709, 0.3383, 0.003], ["Ga", 0.8332, 0.665, 0.0016], ["Ga", 0.834, 0.1681, 0.9968], ["N", 0.1683, 0.6705, 0.0158], ["N", 0.3377, 0.0026, 0.0133], ["N", 0.1655, 0.1626, 0.0136], ["N", 0.3314, 0.4984, 0.0151], ["N", 0.5039, 0.8358, 0.0118], ["N", 0.505, 0.3399, 0.016], ["N", 0.6667, 0.6687, 0.0134], ["N", 0.8355, 0.9987, 0.0104], ["N", 0.6659, 0.166, 0.0136], ["N", 0.8369, 0.504, 0.0162], ["N", 0.0028, 0.8335, 0.0133], ["N", 0.0006, 0.3316, 0.0138], ["Ga", 0.1668, 0.6672, 0.0574], ["Ga", 0.3348, 0.0001, 0.0562], ["Ga", 0.1655, 0.1656, 0.0562], ["Ga", 0.3327, 0.4993, 0.057], ["Ga", 0.502, 0.8346, 0.0552], ["Ga", 0.501, 0.3346, 0.0576], ["Ga", 0.6667, 0.6679, 0.056], ["Ga", 0.8335, 0.9996, 0.0544], ["Ga", 0.6666, 0.1656, 0.0559], ["Ga", 0.8338, 0.5008, 0.0576], ["Ga", 0.0006, 0.8341, 0.0561], ["Ga", 0.9995, 0.332, 0.0561], ["N", 0.0, 0.5, 0.0702], ["N", 0.1667, 0.8333, 0.0702], ["N", 0.0, 0.0, 0.0702], ["N", 0.1667, 0.3333, 0.0702], ["N", 0.3333, 0.6667, 0.0702], ["N", 0.3333, 0.1667, 0.0702], ["N", 0.5, 0.5, 0.0702], ["N", 0.6667, 0.8333, 0.0702], ["N", 0.5, 0.0, 0.0702], ["N", 0.6667, 0.3333, 0.0702], ["N", 0.8333, 0.6667, 0.0702], ["N", 0.8333, 0.1667, 0.0702], ["Ga", 0.0, 0.5, 0.1127], ["Ga", 0.1667, 0.8333, 0.1127], ["Ga", 0.0, 0.0, 0.1127], ["Ga", 0.1667, 0.3333, 0.1127], ["Ga", 0.3333, 0.6667, 0.1127], ["Ga", 0.3333, 0.1667, 0.1127], ["Ga", 0.5, 0.5, 0.1127], ["Ga", 0.6667, 0.8333, 0.1127], ["Ga", 0.5, 0.0, 0.1127], ["Ga", 0.6667, 0.3333, 0.1127], ["Ga", 0.8333, 0.6667, 0.1127], ["Ga", 0.8333, 0.1667, 0.1127], ["N", 0.1667, 0.6667, 0.1266], ["N", 0.3333, 1.0, 0.1266], ["N", 0.1667, 0.1667, 0.1266], ["N", 0.3333, 0.5, 0.1266], ["N", 0.5, 0.8333, 0.1266], ["N", 0.5, 0.3333, 0.1266], ["N", 0.6667, 0.6667, 0.1266], ["N", 0.8333, 1.0, 0.1266], ["N", 0.6667, 0.1667, 0.1266], ["N", 0.8333, 0.5, 0.1266], ["N", 0.0, 0.8333, 0.1266], ["N", 1.0, 0.3333, 0.1266], ["Ga", 0.1667, 0.6667, 0.1691], ["Ga", 0.3333, 1.0, 0.1691], ["Ga", 0.1667, 0.1667, 0.1691], ["Ga", 0.3333, 0.5, 0.1691], ["Ga", 0.5, 0.8333, 0.1691], ["Ga", 0.5, 0.3333, 0.1691], ["Ga", 0.6667, 0.6667, 0.1691], ["Ga", 0.8333, 1.0, 0.1691], ["Ga", 0.6667, 0.1667, 0.1691], ["Ga", 0.8333, 0.5, 0.1691], ["Ga", 0.0, 0.8333, 0.1691], ["Ga", 1.0, 0.3333, 0.1691], ["N", 0.0, 0.5, 0.1829], ["N", 0.1667, 0.8333, 0.1829], ["N", 0.0, 0.0, 0.1829], ["N", 0.1667, 0.3333, 0.1829], ["N", 0.3333, 0.6667, 0.1829], ["N", 0.3333, 0.1667, 0.1829], ["N", 0.5, 0.5, 0.1829], ["N", 0.6667, 0.8333, 0.1829], ["N", 0.5, 0.0, 0.1829], ["N", 0.6667, 0.3333, 0.1829], ["N", 0.8333, 0.6667, 0.1829], ["N", 0.8333, 0.1667, 0.1829], ["Ga", 0.0, 0.5, 0.2254], ["Ga", 0.1667, 0.8333, 0.2254], ["Ga", 0.0, 0.0, 0.2254], ["Ga", 0.1667, 0.3333, 0.2254], ["Ga", 0.3333, 0.6667, 0.2254], ["Ga", 0.3333, 0.1667, 0.2254], ["Ga", 0.5, 0.5, 0.2254], ["Ga", 0.6667, 0.8333, 0.2254], ["Ga", 0.5, 0.0, 0.2254], ["Ga", 0.6667, 0.3333, 0.2254], ["Ga", 0.8333, 0.6667, 0.2254], ["Ga", 0.8333, 0.1667, 0.2254], ["N", 0.1667, 0.6667, 0.2393], ["N", 0.3333, 1.0, 0.2393], ["N", 0.1667, 0.1667, 0.2393], ["N", 0.3333, 0.5, 0.2393], ["N", 0.5, 0.8333, 0.2393], ["N", 0.5, 0.3333, 0.2393], ["N", 0.6667, 0.6667, 0.2393], ["N", 0.8333, 1.0, 0.2393], ["N", 0.6667, 0.1667, 0.2393], ["N", 0.8333, 0.5, 0.2393], ["N", 0.0, 0.8333, 0.2393], ["N", 1.0, 0.3333, 0.2393], ["H", 0.3333, 1.0, 0.2614], ["H", 0.1667, 0.1667, 0.2614], ["H", 0.3333, 0.5, 0.2614], ["H", 0.5, 0.8333, 0.2614], ["H", 0.6667, 0.6667, 0.2614], ["H", 0.6667, 0.1667, 0.2614], ["H", 0.8333, 0.5, 0.2614], ["H", 0.0, 0.8333, 0.2614], ["H", 1.0, 0.3333, 0.2614], ["N", 0.8307, 0.6494, 0.6523], ["Sc", 0.6465, 0.4979, 0.8731], ["N", 0.3332, 0.1621, 0.6517], ["Al", 0.0185, 0.7032, 0.76], ["O", 0.6767, 0.2569, 0.9183], ["O", 0.6673, 0.0684, 0.8203], ["O", 0.1605, 0.473, 0.6953], ["O", 0.8375, 0.8309, 0.695], ["Sc", 0.5377, 0.3149, 0.9353], ["O", 0.0517, 0.3292, 0.7438], ["O", 0.5226, 0.2681, 0.866], ["O", 0.4947, 0.5135, 0.8535], ["Al", 0.0961, 0.1152, 0.8378], ["O", 0.0441, 0.983, 0.9561], ["Sc", 0.6528, 0.6852, 0.7732], ["Sc", 0.1841, 0.895, 0.8295], ["O", 0.6455, 0.9696, 0.6919], ["Sc", 0.2493, 0.1732, 0.7751], ["O", 0.0084, 0.659, 0.6978], ["O", 0.956, 0.4261, 0.9138], ["O", 0.9619, 0.1597, 0.8437], ["O", 0.3154, 0.0271, 0.7945], ["O", 0.6003, 0.4946, 0.7604], ["O", 0.4907, 0.5222, 0.9606], ["O", 0.3215, 0.3102, 0.9013], ["Sc", 0.898, 0.9288, 0.7333], ["O", 0.9896, 0.4771, 0.6482], ["Al", 0.4968, 0.8229, 0.6661], ["O", 0.9863, 0.5086, 0.9638], ["O", 0.3628, 0.8208, 0.6945], ["O", 0.2362, 0.1008, 0.8527], ["Al", 0.5665, 0.3466, 0.7801], ["O", 0.4856, 0.9939, 0.9558], ["O", 0.4773, 0.2372, 0.7499], ["O", 0.3622, 0.674, 0.6463], ["O", 0.0609, 0.7791, 0.7964], ["N", 0.7421, 0.192, 0.7505], ["Al", 0.5646, 0.1446, 0.7344], ["Al", 0.0128, 0.3516, 0.6676], ["O", 0.65, 0.2802, 0.8013], ["Al", 0.7426, 0.1938, 0.7904], ["O", 0.1529, 0.3293, 0.6503], ["O", 0.3421, 0.7881, 0.7951], ["Al", 0.8858, 0.2265, 0.7255], ["Sc", 0.6666, 0.1539, 0.6715], ["Sc", 0.8123, 0.3185, 0.886], ["O", 0.6767, 0.3281, 0.6496], ["Sc", 0.3334, 0.4971, 0.8791], ["O", 0.1719, 0.4794, 0.7948], ["Al", 0.005, 0.8072, 0.9457], ["Sc", 0.5298, 0.8397, 0.7242], ["O", 0.8332, 0.6944, 0.9608], ["Sc", 0.8294, 0.989, 0.6715], ["O", 0.8248, 0.7122, 0.8682], ["Al", 0.4748, 0.3917, 0.73], ["O", 0.3055, 0.6065, 0.7423], ["O", 0.8298, 0.4894, 0.8679], ["Sc", 0.1813, 0.1617, 0.6761], ["Al", 0.2299, 0.4139, 0.7284], ["O", 0.7475, 0.1094, 0.8837], ["O", 0.3789, 0.705, 0.8603], ["Sc", 0.2168, 0.167, 0.938], ["O", 0.7057, 0.8794, 0.8468], ["Al", 0.0203, 0.4183, 0.7718], ["Sc", 0.4984, 0.8104, 0.8266], ["Al", 0.3502, 0.1814, 0.8832], ["O", 0.2862, 0.6252, 0.964], ["Al", 0.7739, 0.0603, 0.8494], ["O", 0.8688, 0.3122, 0.6937], ["O", 0.9982, 0.935, 0.8294], ["Sc", 0.1358, 0.6081, 0.9319], ["Al", 0.953, 0.6656, 0.8787], ["O", 0.2621, 0.5264, 0.9153], ["Al", 0.8157, 0.8124, 0.8409], ["O", 0.1986, 0.3281, 0.9606], ["O", 0.1743, 0.8468, 0.6492], ["O", 0.172, 0.8281, 0.9594], ["O", 0.8597, 0.1725, 0.6493], ["Sc", 0.1852, 0.6675, 0.7119], ["Al", 0.3202, 0.4989, 0.9488], ["O", 0.4327, 0.3014, 0.806], ["O", 0.2062, 0.4043, 0.8472], ["Sc", 0.6685, 0.6538, 0.6764], ["O", 0.1655, 0.2324, 0.808], ["O", 0.9808, 0.5347, 0.7574], ["Al", 0.2998, 0.8006, 0.8729], ["O", 0.318, 0.3605, 0.7561], ["O", 0.1208, 0.7451, 0.8611], ["N", 0.5219, 0.16, 0.6965], ["O", 0.3779, 0.2186, 0.9641], ["O", 0.8937, 0.7594, 0.7552], ["Sc", 0.3405, 0.5068, 0.6709], ["Al", 0.9589, 0.8603, 0.79], ["Sc", 0.4825, 0.1543, 0.8288], ["O", 0.5031, 0.4965, 0.6492], ["O", 0.9222, 0.3015, 0.8008], ["O", 0.5047, 0.6866, 0.6929], ["O", 0.044, 0.0184, 0.7689], ["Al", 0.3238, 0.901, 0.7704], ["O", 0.6326, 0.5275, 0.9155], ["Al", 0.0743, 0.3244, 0.8201], ["O", 0.7871, 0.7517, 0.8054], ["Sc", 0.67, 0.0647, 0.9302], ["Sc", 0.0096, 0.821, 0.6736], ["O", 0.0033, 0.7141, 0.9148], ["Sc", 0.3336, 0.9918, 0.6766], ["Sc", 0.5062, 0.3207, 0.672], ["O", 0.6932, 0.8454, 0.747], ["O", 0.9314, 0.104, 0.7089], ["O", 0.1887, 0.8009, 0.7456], ["O", 0.6624, 0.807, 0.9543], ["Al", 0.3219, 0.6292, 0.7807], ["O", 0.38, 0.948, 0.848], ["N", 0.3319, 0.3534, 0.7013], ["Sc", 0.8536, 0.5018, 0.6751], ["O", 0.1619, 0.9932, 0.6969], ["O", 0.0016, 0.0024, 0.6504], ["Al", 0.3269, 0.9381, 0.9349], ["O", 0.5028, 0.9812, 0.6479], ["Sc", 0.375, 0.4439, 0.8172], ["Al", 0.6626, 0.6498, 0.9452], ["O", 0.6244, 0.4794, 0.7018], ["N", 0.8127, 0.1849, 0.9573], ["O", 0.6601, 0.8299, 0.648], ["N", 0.327, 0.0814, 0.9156], ["O", 0.6938, 0.3778, 0.9639], ["O", 0.2977, 0.8016, 0.9107], ["N", 0.4781, 0.6455, 0.7986], ["Al", 0.8391, 0.3598, 0.9463], ["O", 0.4727, 0.9688, 0.7484]]}, "structure_after_r2scan": {"lattice_angstrom": [[9.567, 5.524, 0.0], [-9.567, 5.524, 0.0], [0.0, 0.0, 46.088]], "sites_fractional": [["Ga", 0.9993, 0.4994, 0.6079], ["Ga", 0.1669, 0.8335, 0.6095], ["Ga", 0.0007, 0.9982, 0.6094], ["Ga", 0.1634, 0.3295, 0.6086], ["Ga", 0.3334, 0.6665, 0.6072], ["Ga", 0.3323, 0.164, 0.611], ["Ga", 0.5002, 0.4988, 0.6086], ["Ga", 0.6643, 0.8299, 0.6076], ["Ga", 0.4975, 0.996, 0.6074], ["Ga", 0.6687, 0.334, 0.6085], ["Ga", 0.8313, 0.663, 0.6116], ["Ga", 0.8368, 0.1664, 0.6083], ["N", 0.1659, 0.6664, 0.595], ["N", 0.3331, 0.9996, 0.5947], ["N", 0.1661, 0.165, 0.5954], ["N", 0.3312, 0.496, 0.5951], ["N", 0.5004, 0.8323, 0.5935], ["N", 0.5002, 0.3316, 0.5954], ["N", 0.6665, 0.6646, 0.595], ["N", 0.8335, 0.9981, 0.5952], ["N", 0.6679, 0.1654, 0.5956], ["N", 0.8333, 0.4995, 0.5947], ["N", 0.9979, 0.8308, 0.5957], ["N", 0.0004, 0.3327, 0.5943], ["Ga", 0.1664, 0.6672, 0.5526], ["Ga", 0.3329, 0.0002, 0.5527], ["Ga", 0.1668, 0.1663, 0.5529], ["Ga", 0.3331, 0.4991, 0.5526], ["Ga", 0.5003, 0.8335, 0.5518], ["Ga", 0.4996, 0.3327, 0.553], ["Ga", 0.6673, 0.6662, 0.5528], ["Ga", 0.8338, 0.9998, 0.5526], ["Ga", 0.667, 0.1668, 0.5527], ["Ga", 0.8332, 0.5006, 0.5527], ["Ga", 0.9993, 0.8326, 0.5533], ["Ga", 0.0003, 0.3335, 0.5522], ["N", 0.0, 0.5, 0.5385], ["N", 0.1667, 0.8333, 0.5385], ["N", 0.0, 0.0, 0.5385], ["N", 0.1667, 0.3333, 0.5385], ["N", 0.3333, 0.6667, 0.5385], ["N", 0.3333, 0.1667, 0.5385], ["N", 0.5, 0.5, 0.5385], ["N", 0.6667, 0.8333, 0.5385], ["N", 0.5, 0.0, 0.5385], ["N", 0.6667, 0.3333, 0.5385], ["N", 0.8333, 0.6667, 0.5385], ["N", 0.8333, 0.1667, 0.5385], ["Ga", 0.0, 0.5, 0.4961], ["Ga", 0.1667, 0.8333, 0.4961], ["Ga", 0.0, 0.0, 0.4961], ["Ga", 0.1667, 0.3333, 0.4961], ["Ga", 0.3333, 0.6667, 0.4961], ["Ga", 0.3333, 0.1667, 0.4961], ["Ga", 0.5, 0.5, 0.4961], ["Ga", 0.6667, 0.8333, 0.4961], ["Ga", 0.5, 0.0, 0.4961], ["Ga", 0.6667, 0.3333, 0.4961], ["Ga", 0.8333, 0.6667, 0.4961], ["Ga", 0.8333, 0.1667, 0.4961], ["N", 0.1667, 0.6667, 0.4822], ["N", 0.3333, 1.0, 0.4822], ["N", 0.1667, 0.1667, 0.4822], ["N", 0.3333, 0.5, 0.4822], ["N", 0.5, 0.8333, 0.4822], ["N", 0.5, 0.3333, 0.4822], ["N", 0.6667, 0.6667, 0.4822], ["N", 0.8333, 1.0, 0.4822], ["N", 0.6667, 0.1667, 0.4822], ["N", 0.8333, 0.5, 0.4822], ["N", 0.0, 0.8333, 0.4822], ["N", 1.0, 0.3333, 0.4822], ["Ga", 0.1667, 0.6667, 0.4397], ["Ga", 0.3333, 1.0, 0.4397], ["Ga", 0.1667, 0.1667, 0.4397], ["Ga", 0.3333, 0.5, 0.4397], ["Ga", 0.5, 0.8333, 0.4397], ["Ga", 0.5, 0.3333, 0.4397], ["Ga", 0.6667, 0.6667, 0.4397], ["Ga", 0.8333, 1.0, 0.4397], ["Ga", 0.6667, 0.1667, 0.4397], ["Ga", 0.8333, 0.5, 0.4397], ["Ga", 0.0, 0.8333, 0.4397], ["Ga", 1.0, 0.3333, 0.4397], ["N", 0.0, 0.5, 0.4258], ["N", 0.1667, 0.8333, 0.4258], ["N", 0.0, 0.0, 0.4258], ["N", 0.1667, 0.3333, 0.4258], ["N", 0.3333, 0.6667, 0.4258], ["N", 0.3333, 0.1667, 0.4258], ["N", 0.5, 0.5, 0.4258], ["N", 0.6667, 0.8333, 0.4258], ["N", 0.5, 0.0, 0.4258], ["N", 0.6667, 0.3333, 0.4258], ["N", 0.8333, 0.6667, 0.4258], ["N", 0.8333, 0.1667, 0.4258], ["Ga", 0.0, 0.5, 0.3834], ["Ga", 0.1667, 0.8333, 0.3834], ["Ga", 0.0, 0.0, 0.3834], ["Ga", 0.1667, 0.3333, 0.3834], ["Ga", 0.3333, 0.6667, 0.3834], ["Ga", 0.3333, 0.1667, 0.3834], ["Ga", 0.5, 0.5, 0.3834], ["Ga", 0.6667, 0.8333, 0.3834], ["Ga", 0.5, 0.0, 0.3834], ["Ga", 0.6667, 0.3333, 0.3834], ["Ga", 0.8333, 0.6667, 0.3834], ["Ga", 0.8333, 0.1667, 0.3834], ["N", 0.1667, 0.6667, 0.3695], ["N", 0.3333, 1.0, 0.3695], ["N", 0.1667, 0.1667, 0.3695], ["N", 0.3333, 0.5, 0.3695], ["N", 0.5, 0.8333, 0.3695], ["N", 0.5, 0.3333, 0.3695], ["N", 0.6667, 0.6667, 0.3695], ["N", 0.8333, 1.0, 0.3695], ["N", 0.6667, 0.1667, 0.3695], ["N", 0.8333, 0.5, 0.3695], ["N", 0.0, 0.8333, 0.3695], ["N", 1.0, 0.3333, 0.3695], ["H", 0.3333, 1.0, 0.3474], ["H", 0.1667, 0.1667, 0.3474], ["H", 0.3333, 0.5, 0.3474], ["H", 0.5, 0.8333, 0.3474], ["H", 0.6667, 0.6667, 0.3474], ["H", 0.6667, 0.1667, 0.3474], ["H", 0.8333, 0.5, 0.3474], ["H", 0.0, 0.8333, 0.3474], ["H", 1.0, 0.3333, 0.3474], ["Ga", 0.0022, 0.504, 0.0026], ["Ga", 0.1705, 0.8352, 0.0009], ["Ga", 0.0024, 0.9983, 0.9971], ["Ga", 0.1651, 0.3315, 0.0004], ["Ga", 0.3301, 0.6676, 0.0021], ["Ga", 0.3397, 0.1751, 0.0023], ["Ga", 0.4961, 0.5009, 0.0019], ["Ga", 0.6667, 0.8324, 0.9949], ["Ga", 0.5011, 0.0033, 0.9971], ["Ga", 0.6694, 0.3386, 0.0026], ["Ga", 0.8317, 0.6651, 0.0015], ["Ga", 0.8325, 0.1695, 0.9962], ["N", 0.1673, 0.6715, 0.0157], ["N", 0.3364, 0.0034, 0.0131], ["N", 0.1648, 0.1638, 0.0135], ["N", 0.3305, 0.4993, 0.0152], ["N", 0.503, 0.8368, 0.0117], ["N", 0.5042, 0.3405, 0.0159], ["N", 0.6656, 0.6689, 0.0134], ["N", 0.8346, 0.9999, 0.0103], ["N", 0.6645, 0.1664, 0.0134], ["N", 0.8355, 0.5041, 0.016], ["N", 0.0016, 0.8339, 0.0132], ["N", 0.9996, 0.3328, 0.0136], ["Ga", 0.1666, 0.6673, 0.0573], ["Ga", 0.3347, 0.0002, 0.056], ["Ga", 0.1654, 0.1658, 0.0561], ["Ga", 0.3326, 0.4994, 0.0569], ["Ga", 0.5018, 0.8348, 0.0551], ["Ga", 0.5011, 0.3348, 0.0574], ["Ga", 0.6665, 0.6678, 0.056], ["Ga", 0.8333, 0.9999, 0.0543], ["Ga", 0.6664, 0.1658, 0.0557], ["Ga", 0.8336, 0.5008, 0.0574], ["Ga", 0.0004, 0.834, 0.056], ["Ga", 0.9993, 0.3322, 0.0559], ["N", 0.0, 0.5, 0.0702], ["N", 0.1667, 0.8333, 0.0702], ["N", 0.0, 0.0, 0.0702], ["N", 0.1667, 0.3333, 0.0702], ["N", 0.3333, 0.6667, 0.0702], ["N", 0.3333, 0.1667, 0.0702], ["N", 0.5, 0.5, 0.0702], ["N", 0.6667, 0.8333, 0.0702], ["N", 0.5, 0.0, 0.0702], ["N", 0.6667, 0.3333, 0.0702], ["N", 0.8333, 0.6667, 0.0702], ["N", 0.8333, 0.1667, 0.0702], ["Ga", 0.0, 0.5, 0.1127], ["Ga", 0.1667, 0.8333, 0.1127], ["Ga", 0.0, 0.0, 0.1127], ["Ga", 0.1667, 0.3333, 0.1127], ["Ga", 0.3333, 0.6667, 0.1127], ["Ga", 0.3333, 0.1667, 0.1127], ["Ga", 0.5, 0.5, 0.1127], ["Ga", 0.6667, 0.8333, 0.1127], ["Ga", 0.5, 0.0, 0.1127], ["Ga", 0.6667, 0.3333, 0.1127], ["Ga", 0.8333, 0.6667, 0.1127], ["Ga", 0.8333, 0.1667, 0.1127], ["N", 0.1667, 0.6667, 0.1266], ["N", 0.3333, 1.0, 0.1266], ["N", 0.1667, 0.1667, 0.1266], ["N", 0.3333, 0.5, 0.1266], ["N", 0.5, 0.8333, 0.1266], ["N", 0.5, 0.3333, 0.1266], ["N", 0.6667, 0.6667, 0.1266], ["N", 0.8333, 1.0, 0.1266], ["N", 0.6667, 0.1667, 0.1266], ["N", 0.8333, 0.5, 0.1266], ["N", 0.0, 0.8333, 0.1266], ["N", 1.0, 0.3333, 0.1266], ["Ga", 0.1667, 0.6667, 0.1691], ["Ga", 0.3333, 1.0, 0.1691], ["Ga", 0.1667, 0.1667, 0.1691], ["Ga", 0.3333, 0.5, 0.1691], ["Ga", 0.5, 0.8333, 0.1691], ["Ga", 0.5, 0.3333, 0.1691], ["Ga", 0.6667, 0.6667, 0.1691], ["Ga", 0.8333, 1.0, 0.1691], ["Ga", 0.6667, 0.1667, 0.1691], ["Ga", 0.8333, 0.5, 0.1691], ["Ga", 0.0, 0.8333, 0.1691], ["Ga", 1.0, 0.3333, 0.1691], ["N", 0.0, 0.5, 0.1829], ["N", 0.1667, 0.8333, 0.1829], ["N", 0.0, 0.0, 0.1829], ["N", 0.1667, 0.3333, 0.1829], ["N", 0.3333, 0.6667, 0.1829], ["N", 0.3333, 0.1667, 0.1829], ["N", 0.5, 0.5, 0.1829], ["N", 0.6667, 0.8333, 0.1829], ["N", 0.5, 0.0, 0.1829], ["N", 0.6667, 0.3333, 0.1829], ["N", 0.8333, 0.6667, 0.1829], ["N", 0.8333, 0.1667, 0.1829], ["Ga", 0.0, 0.5, 0.2254], ["Ga", 0.1667, 0.8333, 0.2254], ["Ga", 0.0, 0.0, 0.2254], ["Ga", 0.1667, 0.3333, 0.2254], ["Ga", 0.3333, 0.6667, 0.2254], ["Ga", 0.3333, 0.1667, 0.2254], ["Ga", 0.5, 0.5, 0.2254], ["Ga", 0.6667, 0.8333, 0.2254], ["Ga", 0.5, 0.0, 0.2254], ["Ga", 0.6667, 0.3333, 0.2254], ["Ga", 0.8333, 0.6667, 0.2254], ["Ga", 0.8333, 0.1667, 0.2254], ["N", 0.1667, 0.6667, 0.2393], ["N", 0.3333, 1.0, 0.2393], ["N", 0.1667, 0.1667, 0.2393], ["N", 0.3333, 0.5, 0.2393], ["N", 0.5, 0.8333, 0.2393], ["N", 0.5, 0.3333, 0.2393], ["N", 0.6667, 0.6667, 0.2393], ["N", 0.8333, 1.0, 0.2393], ["N", 0.6667, 0.1667, 0.2393], ["N", 0.8333, 0.5, 0.2393], ["N", 0.0, 0.8333, 0.2393], ["N", 1.0, 0.3333, 0.2393], ["H", 0.3333, 1.0, 0.2614], ["H", 0.1667, 0.1667, 0.2614], ["H", 0.3333, 0.5, 0.2614], ["H", 0.5, 0.8333, 0.2614], ["H", 0.6667, 0.6667, 0.2614], ["H", 0.6667, 0.1667, 0.2614], ["H", 0.8333, 0.5, 0.2614], ["H", 0.0, 0.8333, 0.2614], ["H", 1.0, 0.3333, 0.2614], ["N", 0.8249, 0.6496, 0.6524], ["Sc", 0.6378, 0.4977, 0.8728], ["N", 0.3295, 0.1635, 0.6516], ["Al", 0.0083, 0.7019, 0.7598], ["O", 0.6785, 0.2613, 0.9176], ["O", 0.6628, 0.0586, 0.819], ["O", 0.1531, 0.4726, 0.6952], ["O", 0.8328, 0.8322, 0.6949], ["Sc", 0.5339, 0.3104, 0.9347], ["O", 0.0428, 0.3288, 0.7437], ["O", 0.5108, 0.2709, 0.8664], ["O", 0.4852, 0.5127, 0.8533], ["Al", 0.0882, 0.1149, 0.8378], ["O", 0.0407, 0.9843, 0.9562], ["Sc", 0.6421, 0.6841, 0.7731], ["Sc", 0.1714, 0.8908, 0.829], ["O", 0.6392, 0.9696, 0.6917], ["Sc", 0.2389, 0.1727, 0.7747], ["O", 0.0032, 0.6596, 0.6975], ["O", 0.9568, 0.4323, 0.9134], ["O", 0.9547, 0.1595, 0.844], ["O", 0.3013, 0.0257, 0.7943], ["O", 0.5902, 0.4924, 0.7612], ["O", 0.4868, 0.5255, 0.9608], ["O", 0.3043, 0.308, 0.901], ["Sc", 0.8862, 0.9281, 0.7334], ["O", 0.9852, 0.4761, 0.6477], ["Al", 0.4914, 0.8232, 0.6661], ["O", 0.9839, 0.5126, 0.9636], ["O", 0.3563, 0.8211, 0.6943], ["O", 0.2297, 0.1021, 0.8524], ["Al", 0.5561, 0.3425, 0.7801], ["O", 0.4831, 0.998, 0.9555], ["O", 0.4664, 0.236, 0.7496], ["O", 0.3577, 0.6746, 0.6463], ["O", 0.0477, 0.7756, 0.7963], ["N", 0.7339, 0.1924, 0.7503], ["Al", 0.5571, 0.1458, 0.7344], ["Al", 0.0075, 0.3511, 0.6675], ["O", 0.6332, 0.269, 0.8014], ["Al", 0.7321, 0.189, 0.7902], ["O", 0.1482, 0.3299, 0.6501], ["O", 0.3326, 0.7892, 0.7949], ["Al", 0.8773, 0.2265, 0.7254], ["Sc", 0.6618, 0.1546, 0.6711], ["Sc", 0.815, 0.3215, 0.8853], ["O", 0.6716, 0.329, 0.6495], ["Sc", 0.3255, 0.5009, 0.8782], ["O", 0.1625, 0.4785, 0.7945], ["Al", 0.0009, 0.8084, 0.9456], ["Sc", 0.5219, 0.8422, 0.7241], ["O", 0.8298, 0.6933, 0.9608], ["Sc", 0.8239, 0.9891, 0.6714], ["O", 0.8174, 0.711, 0.8678], ["Al", 0.4646, 0.3912, 0.7304], ["O", 0.2967, 0.6064, 0.7422], ["O", 0.8218, 0.4882, 0.8682], ["Sc", 0.1765, 0.1627, 0.6759], ["Al", 0.2207, 0.4135, 0.7285], ["O", 0.7408, 0.11, 0.8832], ["O", 0.3718, 0.7075, 0.8602], ["Sc", 0.2117, 0.1712, 0.9378], ["O", 0.6968, 0.8762, 0.8481], ["Al", 0.0096, 0.4169, 0.7717], ["Sc", 0.4923, 0.8132, 0.8263], ["Al", 0.3399, 0.1846, 0.8833], ["O", 0.284, 0.6279, 0.9641], ["Al", 0.7667, 0.0573, 0.8491], ["O", 0.8631, 0.3124, 0.6935], ["O", 0.9907, 0.9348, 0.8293], ["Sc", 0.1351, 0.6124, 0.9319], ["Al", 0.9452, 0.6648, 0.8786], ["O", 0.2601, 0.5321, 0.9153], ["Al", 0.8078, 0.8123, 0.8409], ["O", 0.1953, 0.3315, 0.9606], ["O", 0.169, 0.8474, 0.649], ["O", 0.169, 0.83, 0.9591], ["O", 0.8553, 0.173, 0.6492], ["Sc", 0.1784, 0.6676, 0.712], ["Al", 0.3172, 0.5017, 0.9486], ["O", 0.4225, 0.3009, 0.8059], ["O", 0.1967, 0.408, 0.8468], ["Sc", 0.6619, 0.6545, 0.6767], ["O", 0.1562, 0.2319, 0.8081], ["O", 0.9713, 0.5337, 0.7573], ["Al", 0.2918, 0.8022, 0.8724], ["O", 0.3094, 0.3616, 0.7564], ["O", 0.1122, 0.7423, 0.8608], ["N", 0.5182, 0.1624, 0.6962], ["O", 0.3754, 0.2248, 0.9641], ["O", 0.8842, 0.7588, 0.755], ["Sc", 0.3349, 0.5076, 0.671], ["Al", 0.9485, 0.8596, 0.7897], ["Sc", 0.4629, 0.1549, 0.8291], ["O", 0.498, 0.4974, 0.6493], ["O", 0.912, 0.3013, 0.801], ["O", 0.498, 0.6879, 0.6929], ["O", 0.0338, 0.0179, 0.7689], ["Al", 0.3146, 0.902, 0.7702], ["O", 0.625, 0.5252, 0.9157], ["Al", 0.0647, 0.3241, 0.8199], ["O", 0.7775, 0.7547, 0.8053], ["Sc", 0.6679, 0.0702, 0.9294], ["Sc", 0.0046, 0.8222, 0.6736], ["O", 0.9975, 0.7188, 0.9143], ["Sc", 0.3281, 0.9918, 0.6764], ["Sc", 0.5024, 0.3219, 0.6721], ["O", 0.6827, 0.8436, 0.7469], ["O", 0.9229, 0.1039, 0.7089], ["O", 0.179, 0.7999, 0.7457], ["O", 0.6617, 0.8071, 0.9545], ["Al", 0.312, 0.6301, 0.7805], ["O", 0.3698, 0.9487, 0.8475], ["N", 0.3213, 0.3515, 0.7016], ["Sc", 0.8518, 0.5021, 0.6746], ["O", 0.1591, 0.9943, 0.6966], ["O", 0.9969, 0.0025, 0.6503], ["Al", 0.3234, 0.9421, 0.9347], ["O", 0.4985, 0.9811, 0.6477], ["Sc", 0.3646, 0.4444, 0.8166], ["Al", 0.6587, 0.6483, 0.9452], ["O", 0.6107, 0.4807, 0.7026], ["N", 0.8123, 0.1887, 0.9567], ["O", 0.655, 0.8302, 0.6481], ["N", 0.3257, 0.0885, 0.916], ["O", 0.6906, 0.3772, 0.9635], ["O", 0.2927, 0.8063, 0.9103], ["N", 0.4683, 0.6464, 0.7986], ["Al", 0.8387, 0.3643, 0.9457], ["O", 0.4626, 0.9702, 0.748]]}, "definitions": "The barrier for holes is the channel's valence edge less the insulator's, and that for electrons is the insulator's conduction edge less the channel's. By our own rule, the glass's valence edge passes over one filled level for every 20 anions, which in oxides usually puts it 0.2 to 0.7 eV under the highest, and with nitrogen can put it further. Its conduction edge passes over up to as many empty levels that are spread over fewer than ten atoms.", "run_times": ["r²SCAN and HSE06 on the channel's crystal (4 atoms): 11 s on 16 vCPUs (Intel Xeon).", "melt, quench and vibrations of the glass with PET-MAD, 6 runs (117 atoms): 1,244 to 2,709 s each on 4 vCPUs (AMD EPYC, Intel Xeon).", "r²SCAN relaxation of the glass in the DFT code, 6 runs (117 atoms): 104 to 461 s each on 16 vCPUs (AMD EPYC, Intel Xeon).", "levels of the glass in the DFT code, once with HSE06 and twice with dielectric-dependent PBE0, 6 runs (117 atoms): 221 to 596 s each on 16 vCPUs (AMD EPYC, Intel Xeon).", "melt and quench of the insulator on the channel with PET-MAD, 10 runs (298 atoms): 1,345 to 2,176 s each on 16 vCPUs (AMD EPYC).", "r²SCAN relaxation of the stack in the DFT code, 10 runs (388 atoms): 337 to 770 s each on 16 vCPUs (Intel Xeon)."]}